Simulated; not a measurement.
{"material": "amorphous Ti₆₃Al₂₄La₁₃ oxide", "nominal_atomic_percent": {"Al": 8.53, "La": 4.62, "O": 64.48, "Ti": 22.38}, "how_its_cells_were_made": "The learned potential PET-MAD-S 1.6 cooled 6 melts of about 101 atoms (starting temperature 3000 to 3600 K) at 65 to 79 K/ps, with its pressure corrected to DFT's, to 45% of their starting temperature, and then to 300 K in a few ps. VASP, in r²SCAN+rVV10 without spin, then relaxed each glass's atoms and volume at 0 K. Springs kept the hot anions from pairing. So fast a quench leaves more disorder than a real glass has, and the composition may really crystallise or unmix.", "cells": 6, "density": {"method": "The volume that VASP's r²SCAN+rVV10 gave after the learned potential's quench.", "known_error": "It was 4% from the measured density (root mean square) in 45 oxide glasses and dense films.", "g_per_cm3": 4.22}, "thermal_conductivity": {"method": "Calculated by the harmonic theory of Allen and Feldman, in r²SCAN+rVV10 without spin, by our plane-wave PAW DFT code. That relaxed each cell's atoms again at its volume, to 0.003 eV/Å, and found its force constants by perturbation theory, at 500 eV and Γ. They were interpolated to 4×4×4 wavevectors, with the long-ranged forces of the Born charges. A mode's diffusivity sums its couplings to the others by the heat flux, and we gave that sum's delta function a Gaussian's standard deviation of 1.2 to 1.3 meV, which is four spacings of the lower half of the modes. The modes have Bose–Einstein statistics, and the structure is frozen at every temperature. Anharmonicity, the long free paths of sound waves, any electrons' heat and a film's interfaces are left out.", "known_error": "It usually reads low, and it failed its check on films. For about 55 bulk oxide glasses at room temperature, it gave a median 0.8 of the measured value, and 0.65 to 1.1 for eight in ten. About a quarter of those were measured as diffusivities, which we multiplied by our own heat capacities. For 19 oxide and nitride films the median was 0.8 too, but that range was 0.5 to 1.6, and it predicted the changes between one laboratory's films no better than assuming none. In–Zn and In–Ga–Zn oxides read 0.45 to 0.75, and no oxide of Hf or Zr could be checked. Other temperatures are nearly unchecked, and the cold values can be much lower still, as Si₃N₄'s was at 100 K.", "numerical_tests": "In tests on three to fourteen oxide cells each, other k-points, a higher cutoff or HSE06 moved the value at 300 K by under 2%. Twice the atoms moved Al₂O₃'s by 2%, and SiO₂'s by −1 ± 8%. VASP's force constants, with our own sum, agreed within 3% in two cells.", "cautions": ["Some of these results are doubtful; see the notes after them."], "at_300_k_w_per_m_k": 1.1, "its_standard_error_over_the_cells": 0.03, "by_cell_at_300_k_w_per_m_k": {"1": 1.15, "2": 1.21, "3": 1.05, "4": 1.1, "5": 1.08, "6": 1.01}, "thermal_diffusivity_at_300_k_mm2_per_s": 0.433, "by_temperature_w_per_m_k": {"100 K": 0.467, "150 K": 0.704, "200 K": 0.881, "250 K": 1.01, "300 K": 1.1, "400 K": 1.22, "500 K": 1.29, "600 K": 1.33}, "notes_on_the_results": {"cautions": ["In cell 4, some interpolated modes away from Γ are imaginary, and are left out."]}}, "minimum_thermal_conductivity": {"method": "Cahill and Pohl's formula, for comparison, with the speeds of sound from Voigt's averages of VASP's r²SCAN+rVV10 elastic constants. For those a learned potential proposed how the ions follow a strain.", "known_error": "For about 75 oxides and nitrides, the value at 300 K was a median 1.0 times the measured one, and 0.7 to 1.6 for eight in ten. Such cells' Young's moduli average about a fifth under the measured ones, so the speeds are probably a tenth low.", "longitudinal_and_transverse_speeds_km_per_s": [6.33, 3.39], "at_300_k_w_per_m_k": 1.2, "at_high_temperature_w_per_m_k": 1.4}, "thermodynamics": {"method": "Our harmonic sums over the same r²SCAN+rVV10 modes of our DFT code, at constant volume.", "known_error": "They weren't checked against measurements. They leave out anharmonicity, expansion, the glass transition and the configurational entropy.", "heat_capacity_j_per_g_k": {"100 K": 0.214, "150 K": 0.347, "200 K": 0.456, "250 K": 0.54, "300 K": 0.603, "400 K": 0.684, "500 K": 0.732, "600 K": 0.761}, "vibrational_entropy_at_300_k_j_per_k_and_mole_of_atoms": 17.0, "zero_point_energy_mev_per_atom": 76.0}, "vibrations": {"method": "Our sums over the same harmonic r²SCAN+rVV10 modes and Allen–Feldman diffusivities of our DFT code, with the cells pooled. A participation ratio is 1 where all atoms share a mode's energy equally.", "known_error": "They weren't checked against measurements. In four cells of various glasses, VASP's wavenumbers agreed within about 5 cm⁻¹ (root mean square). So small a cell describes the lowest band poorly, and overstates a localised mode's participation ratio.", "columns": ["per cent of the modes", "their mean diffusivity in mm²/s", "per cent of the conductivity at 300 K", "their mean participation ratio at Γ", "per cent of the infrared intensity at Γ, by the Born charges of every cell"], "by_wavenumber_per_cm": {"0 to 100": [5.7, 0.689, 12.5, 0.15, 1.1], "100 to 200": [14.4, 0.508, 22.6, 0.39, 5.0], "200 to 300": [17.0, 0.455, 22.1, 0.47, 12.2], "300 to 400": [15.7, 0.418, 16.8, 0.46, 17.8], "400 to 500": [14.2, 0.362, 11.4, 0.43, 20.9], "500 to 600": [11.6, 0.321, 7.0, 0.38, 19.1], "600 to 700": [8.6, 0.307, 4.0, 0.32, 11.4], "700 to 800": [6.7, 0.284, 2.3, 0.29, 7.3], "800 to 900": [4.7, 0.253, 1.1, 0.18, 3.8], "900 to 1000": [1.2, 0.138, 0.1, 0.06, 1.2], "1000 to 1100": [0.2, 0.031, 0.0, 0.02, 0.3]}}, "dielectric_response": {"method": "Perturbation theory in r²SCAN+rVV10 by our DFT code, on a shifted 2×2×2 mesh, with the ions' part from the harmonic modes at Γ. One soft mode can dominate that part in a cell, so these are medians over every cell.", "known_error": "These weren't themselves checked against measurements. In 356 oxide cells both constants were a median 2% above those of a method in VASP, whose static constant erred by about 25% against measured oxides. That one was 1.6 to 1.8 times too high for five of nine films with much La or Zr, and only 0.4 to 0.6 of the four highest measured constants, those of Nb₂O₅, SrTa₂O₆, LaLuO₃ and a bismuth borate.", "electronic_dielectric_constant": 4.68, "static_dielectric_constant": 24.2, "mean_born_charges_e": {"Al": 3.24, "La": 4.43, "O": -2.42, "Ti": 4.82}}, "run_times": ["r²SCAN+rVV10 relaxation, perturbation theory with a field and Allen–Feldman sums in our DFT code, 6 runs (96 to 104 atoms): 476 to 664 s each on 16 vCPUs (AMD EPYC)."]}